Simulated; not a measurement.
{"series": "exchange with a surface group, as the face changes (reaction: GaCl₃(g) + H* → GaCl₂* + HCl(g); crystal: Ge; cover of the other sites: H; at a surface Ge atom)", "what_changes": "the face", "about": "These values are gathered from the members' own records, and the series may have further members that aren't given here. A pair of members is compared in the methods that have both. The methods disagree on it if two put it in opposite orders, each by more than any stated margin, and it's otherwise too close to tell if one is within that margin. Signs are counted likewise. A percentage is null where the mean size is within the margin. Agreement between methods doesn't show that they're right.", "quantities": [{"quantity": "the barrier from the lowest earlier minimum on the surface to the saddle, in eV", "methods_and_checks": ["Plane-wave PAW DFT on slabs in the DFT code, with no zero-point terms. A learned potential proposed the structures, r²SCAN+rVV10 converged them, and any other method is a single point on those. This sort of step hasn't been checked against measurements. Where 17 of our saddles' energies from the gas were set against experiments, mostly for small molecules on silicon and metals, r²SCAN+rVV10 was off by 0.38 eV on average (70% of their mean size), and too low in 16. On the same structures the error was 0.30 eV (55%) in rev-vdW-DF2, 0.28 eV (51%) in RPBE. RPBE has no dispersion term, so can put a state that dispersion binds, as it does a large adsorbed molecule, far too high. The methods' agreement is therefore also counted without it. A value “on a cluster” is a hybrid's on the slab, corrected to the named method on a cluster that is cut from it, and so isn't independent of that hybrid's."], "members": [{"member": "(001)-2×1", "note": "Its own record lists a doubt.", "r²SCAN+rVV10": 1.14, "CCSD(T) on a cluster": 1.39, "HSE06-D3(BJ)": 1.17, "rev-vdW-DF2": 1.05, "RPBE": 1.01, "ωB97M-V": 1.43}, {"member": "(110)", "r²SCAN+rVV10": 1.37, "CCSD(T) on a cluster": 1.58, "HSE06-D3(BJ)": 1.37, "rev-vdW-DF2": 1.3, "RPBE": 1.38, "ωB97M-V": 1.62}, {"member": "(111)", "r²SCAN+rVV10": 1.17, "CCSD(T) on a cluster": 1.37, "HSE06-D3(BJ)": 1.2, "rev-vdW-DF2": 1.11, "RPBE": 1.32, "ωB97M-V": 1.4}], "agreement": {"margin": 0.03, "all methods but CCSD(T) on a cluster and RPBE": {"on_each_member's_sign": {"agree": 3, "disagree": 0}, "on_each_pair's_order": {"agree": 2, "disagree": 0, "too_close_to_tell": 1}}, "all methods": {"on_each_member's_sign": {"agree": 3, "disagree": 0}, "on_each_pair's_order": {"agree": 2, "disagree": 0, "too_close_to_tell": 1}}, "HSE06-D3(BJ) against r²SCAN+rVV10": {"on_each_member's_sign": {"agree": 3, "disagree": 0}, "on_each_pair's_order": {"agree": 2, "disagree": 0, "too_close_to_tell": 1}, "mean_difference": 0.02, "mean_absolute_difference_as_percent_of_the_mean_size": 1.6, "mean_absolute_difference_in_changes_between_members_as_percent_of_their_mean_size": 13.0}, "rev-vdW-DF2 against r²SCAN+rVV10": {"on_each_member's_sign": {"agree": 3, "disagree": 0}, "on_each_pair's_order": {"agree": 2, "disagree": 0, "too_close_to_tell": 1}, "mean_difference": -0.0733, "mean_absolute_difference_as_percent_of_the_mean_size": 6.0, "mean_absolute_difference_in_changes_between_members_as_percent_of_their_mean_size": 13.0}, "ωB97M-V against r²SCAN+rVV10": {"on_each_member's_sign": {"agree": 3, "disagree": 0}, "on_each_pair's_order": {"agree": 2, "disagree": 0, "too_close_to_tell": 1}, "mean_difference": 0.257, "mean_absolute_difference_as_percent_of_the_mean_size": 20.9, "mean_absolute_difference_in_changes_between_members_as_percent_of_their_mean_size": 26.1}, "CCSD(T) on a cluster against r²SCAN+rVV10": {"on_each_member's_sign": {"agree": 3, "disagree": 0}, "on_each_pair's_order": {"agree": 2, "disagree": 0, "too_close_to_tell": 1}, "mean_difference": 0.22, "mean_absolute_difference_as_percent_of_the_mean_size": 17.9, "mean_absolute_difference_in_changes_between_members_as_percent_of_their_mean_size": 21.7}, "RPBE against r²SCAN+rVV10": {"on_each_member's_sign": {"agree": 3, "disagree": 0}, "on_each_pair's_order": {"agree": 2, "disagree": 0, "too_close_to_tell": 1}, "mean_difference": 0.01, "mean_absolute_difference_as_percent_of_the_mean_size": 7.9, "mean_absolute_difference_in_changes_between_members_as_percent_of_their_mean_size": 121.7}}}, {"quantity": "the largest rise on the whole way from the reactants to the products, any desorption included, in eV", "methods_and_checks": ["Plane-wave PAW DFT on slabs in the DFT code, with no zero-point terms. A learned potential proposed the structures, r²SCAN+rVV10 converged them, and any other method is a single point on those. This sort of step hasn't been checked against measurements. Where 17 of our saddles' energies from the gas were set against experiments, mostly for small molecules on silicon and metals, r²SCAN+rVV10 was off by 0.38 eV on average (70% of their mean size), and too low in 16. On the same structures the error was 0.30 eV (55%) in rev-vdW-DF2, 0.28 eV (51%) in RPBE. RPBE has no dispersion term, so can put a state that dispersion binds, as it does a large adsorbed molecule, far too high. The methods' agreement is therefore also counted without it. A value “on a cluster” is a hybrid's on the slab, corrected to the named method on a cluster that is cut from it, and so isn't independent of that hybrid's."], "members": [{"member": "(001)-2×1", "note": "Its own record lists a doubt.", "r²SCAN+rVV10": 1.14, "CCSD(T) on a cluster": 1.39, "HSE06-D3(BJ)": 1.17, "rev-vdW-DF2": 1.05, "RPBE": 1.13, "ωB97M-V": 1.43}, {"member": "(110)", "r²SCAN+rVV10": 1.37, "CCSD(T) on a cluster": 1.58, "HSE06-D3(BJ)": 1.37, "rev-vdW-DF2": 1.3, "RPBE": 1.43, "ωB97M-V": 1.62}, {"member": "(111)", "r²SCAN+rVV10": 1.17, "CCSD(T) on a cluster": 1.37, "HSE06-D3(BJ)": 1.2, "rev-vdW-DF2": 1.11, "RPBE": 1.32, "ωB97M-V": 1.4}], "agreement": {"margin": 0.03, "all methods but CCSD(T) on a cluster and RPBE": {"on_each_member's_sign": {"agree": 3, "disagree": 0}, "on_each_pair's_order": {"agree": 2, "disagree": 0, "too_close_to_tell": 1}}, "all methods": {"on_each_member's_sign": {"agree": 3, "disagree": 0}, "on_each_pair's_order": {"agree": 2, "disagree": 0, "too_close_to_tell": 1}}, "HSE06-D3(BJ) against r²SCAN+rVV10": {"on_each_member's_sign": {"agree": 3, "disagree": 0}, "on_each_pair's_order": {"agree": 2, "disagree": 0, "too_close_to_tell": 1}, "mean_difference": 0.02, "mean_absolute_difference_as_percent_of_the_mean_size": 1.6, "mean_absolute_difference_in_changes_between_members_as_percent_of_their_mean_size": 13.0}, "rev-vdW-DF2 against r²SCAN+rVV10": {"on_each_member's_sign": {"agree": 3, "disagree": 0}, "on_each_pair's_order": {"agree": 2, "disagree": 0, "too_close_to_tell": 1}, "mean_difference": -0.0733, "mean_absolute_difference_as_percent_of_the_mean_size": 6.0, "mean_absolute_difference_in_changes_between_members_as_percent_of_their_mean_size": 13.0}, "ωB97M-V against r²SCAN+rVV10": {"on_each_member's_sign": {"agree": 3, "disagree": 0}, "on_each_pair's_order": {"agree": 2, "disagree": 0, "too_close_to_tell": 1}, "mean_difference": 0.257, "mean_absolute_difference_as_percent_of_the_mean_size": 20.9, "mean_absolute_difference_in_changes_between_members_as_percent_of_their_mean_size": 26.1}, "CCSD(T) on a cluster against r²SCAN+rVV10": {"on_each_member's_sign": {"agree": 3, "disagree": 0}, "on_each_pair's_order": {"agree": 2, "disagree": 0, "too_close_to_tell": 1}, "mean_difference": 0.22, "mean_absolute_difference_as_percent_of_the_mean_size": 17.9, "mean_absolute_difference_in_changes_between_members_as_percent_of_their_mean_size": 21.7}, "RPBE against r²SCAN+rVV10": {"on_each_member's_sign": {"agree": 3, "disagree": 0}, "on_each_pair's_order": {"agree": 2, "disagree": 0, "too_close_to_tell": 1}, "mean_difference": 0.0667, "mean_absolute_difference_as_percent_of_the_mean_size": 6.0, "mean_absolute_difference_in_changes_between_members_as_percent_of_their_mean_size": 69.6}}}, {"quantity": "the saddle's energy from the gas, in eV", "methods_and_checks": ["Plane-wave PAW DFT on slabs in the DFT code, with no zero-point terms. A learned potential proposed the structures, r²SCAN+rVV10 converged them, and any other method is a single point on those. This sort of step hasn't been checked against measurements. Where 17 of our saddles' energies from the gas were set against experiments, mostly for small molecules on silicon and metals, r²SCAN+rVV10 was off by 0.38 eV on average (70% of their mean size), and too low in 16. On the same structures the error was 0.30 eV (55%) in rev-vdW-DF2, 0.28 eV (51%) in RPBE. RPBE has no dispersion term, so can put a state that dispersion binds, as it does a large adsorbed molecule, far too high. The methods' agreement is therefore also counted without it. A value “on a cluster” is a hybrid's on the slab, corrected to the named method on a cluster that is cut from it, and so isn't independent of that hybrid's."], "members": [{"member": "(001)-2×1", "note": "Its own record lists a doubt.", "r²SCAN+rVV10": 0.31, "CCSD(T) on a cluster": 0.58, "HSE06-D3(BJ)": 0.2, "rev-vdW-DF2": 0.32, "RPBE": 1.13, "ωB97M-V": 0.61}, {"member": "(110)", "r²SCAN+rVV10": 0.66, "CCSD(T) on a cluster": 0.95, "HSE06-D3(BJ)": 0.55, "rev-vdW-DF2": 0.65, "RPBE": 1.43, "ωB97M-V": 0.98}, {"member": "(111)", "r²SCAN+rVV10": 0.5, "CCSD(T) on a cluster": 0.75, "HSE06-D3(BJ)": 0.36, "rev-vdW-DF2": 0.48, "RPBE": 1.32, "ωB97M-V": 0.79}], "agreement": {"margin": 0.03, "all methods but CCSD(T) on a cluster and RPBE": {"on_each_member's_sign": {"agree": 3, "disagree": 0}, "on_each_pair's_order": {"agree": 3, "disagree": 0}}, "all methods": {"on_each_member's_sign": {"agree": 3, "disagree": 0}, "on_each_pair's_order": {"agree": 3, "disagree": 0}}, "HSE06-D3(BJ) against r²SCAN+rVV10": {"on_each_member's_sign": {"agree": 3, "disagree": 0}, "on_each_pair's_order": {"agree": 3, "disagree": 0}, "mean_difference": -0.12, "mean_absolute_difference_as_percent_of_the_mean_size": 24.5, "mean_absolute_difference_in_changes_between_members_as_percent_of_their_mean_size": 8.6}, "rev-vdW-DF2 against r²SCAN+rVV10": {"on_each_member's_sign": {"agree": 3, "disagree": 0}, "on_each_pair's_order": {"agree": 3, "disagree": 0}, "mean_difference": -0.00667, "mean_absolute_difference_as_percent_of_the_mean_size": 2.7, "mean_absolute_difference_in_changes_between_members_as_percent_of_their_mean_size": 8.6}, "ωB97M-V against r²SCAN+rVV10": {"on_each_member's_sign": {"agree": 3, "disagree": 0}, "on_each_pair's_order": {"agree": 3, "disagree": 0}, "mean_difference": 0.303, "mean_absolute_difference_as_percent_of_the_mean_size": 61.9, "mean_absolute_difference_in_changes_between_members_as_percent_of_their_mean_size": 8.6}, "CCSD(T) on a cluster against r²SCAN+rVV10": {"on_each_member's_sign": {"agree": 3, "disagree": 0}, "on_each_pair's_order": {"agree": 3, "disagree": 0}, "mean_difference": 0.27, "mean_absolute_difference_as_percent_of_the_mean_size": 55.1, "mean_absolute_difference_in_changes_between_members_as_percent_of_their_mean_size": 11.4}, "RPBE against r²SCAN+rVV10": {"on_each_member's_sign": {"agree": 3, "disagree": 0}, "on_each_pair's_order": {"agree": 3, "disagree": 0}, "mean_difference": 0.803, "mean_absolute_difference_as_percent_of_the_mean_size": 163.9, "mean_absolute_difference_in_changes_between_members_as_percent_of_their_mean_size": 14.3}}}, {"quantity": "the adsorption energy, in eV", "methods_and_checks": ["Plane-wave PAW DFT on slabs in the DFT code, with no zero-point terms. A learned potential proposed the structures, r²SCAN+rVV10 converged them, and any other method is a single point on those. This sort of step hasn't been checked against measurements. Where 17 of our saddles' energies from the gas were set against experiments, mostly for small molecules on silicon and metals, r²SCAN+rVV10 was off by 0.38 eV on average (70% of their mean size), and too low in 16. On the same structures the error was 0.30 eV (55%) in rev-vdW-DF2, 0.28 eV (51%) in RPBE. RPBE has no dispersion term, so can put a state that dispersion binds, as it does a large adsorbed molecule, far too high. The methods' agreement is therefore also counted without it. A value “on a cluster” is a hybrid's on the slab, corrected to the named method on a cluster that is cut from it, and so isn't independent of that hybrid's."], "members": [{"member": "(001)-2×1", "note": "Its own record lists a doubt.", "r²SCAN+rVV10": -0.83, "CCSD(T) on a cluster": -0.81, "HSE06-D3(BJ)": -0.97, "rev-vdW-DF2": -0.73, "RPBE": 0.12, "ωB97M-V": -0.82}, {"member": "(110)", "r²SCAN+rVV10": -0.71, "CCSD(T) on a cluster": -0.63, "HSE06-D3(BJ)": -0.82, "rev-vdW-DF2": -0.65, "RPBE": 0.05, "ωB97M-V": -0.64}, {"member": "(111)", "r²SCAN+rVV10": -0.68, "CCSD(T) on a cluster": -0.62, "HSE06-D3(BJ)": -0.84, "rev-vdW-DF2": -0.63, "RPBE": 0.0, "ωB97M-V": -0.61}], "agreement": {"margin": 0.03, "all methods but CCSD(T) on a cluster and RPBE": {"on_each_member's_sign": {"agree": 3, "disagree": 0}, "on_each_pair's_order": {"agree": 2, "disagree": 0, "too_close_to_tell": 1}}, "all methods": {"on_each_member's_sign": {"agree": 0, "disagree": 2, "too_close_to_tell": 1}, "on_each_pair's_order": {"agree": 0, "disagree": 2, "too_close_to_tell": 1}}, "HSE06-D3(BJ) against r²SCAN+rVV10": {"on_each_member's_sign": {"agree": 3, "disagree": 0}, "on_each_pair's_order": {"agree": 2, "disagree": 0, "too_close_to_tell": 1}, "mean_difference": -0.137, "mean_absolute_difference_as_percent_of_the_mean_size": 18.5, "mean_absolute_difference_in_changes_between_members_as_percent_of_their_mean_size": 33.3}, "rev-vdW-DF2 against r²SCAN+rVV10": {"on_each_member's_sign": {"agree": 3, "disagree": 0}, "on_each_pair's_order": {"agree": 2, "disagree": 0, "too_close_to_tell": 1}, "mean_difference": 0.07, "mean_absolute_difference_as_percent_of_the_mean_size": 9.5, "mean_absolute_difference_in_changes_between_members_as_percent_of_their_mean_size": 33.3}, "ωB97M-V against r²SCAN+rVV10": {"on_each_member's_sign": {"agree": 3, "disagree": 0}, "on_each_pair's_order": {"agree": 2, "disagree": 0, "too_close_to_tell": 1}, "mean_difference": 0.05, "mean_absolute_difference_as_percent_of_the_mean_size": 6.8, "mean_absolute_difference_in_changes_between_members_as_percent_of_their_mean_size": 40.0}, "CCSD(T) on a cluster against r²SCAN+rVV10": {"on_each_member's_sign": {"agree": 3, "disagree": 0}, "on_each_pair's_order": {"agree": 2, "disagree": 0, "too_close_to_tell": 1}, "mean_difference": 0.0533, "mean_absolute_difference_as_percent_of_the_mean_size": 7.2, "mean_absolute_difference_in_changes_between_members_as_percent_of_their_mean_size": 40.0}, "RPBE against r²SCAN+rVV10": {"on_each_member's_sign": {"agree": 0, "disagree": 2, "too_close_to_tell": 1}, "on_each_pair's_order": {"agree": 0, "disagree": 2, "too_close_to_tell": 1}, "mean_difference": 0.797, "mean_absolute_difference_as_percent_of_the_mean_size": 107.7, "mean_absolute_difference_in_changes_between_members_as_percent_of_their_mean_size": 180.0}}}, {"quantity": "the reaction energy, in eV", "methods_and_checks": ["Plane-wave PAW DFT on slabs in the DFT code, with no zero-point terms. A learned potential proposed the structures, r²SCAN+rVV10 converged them, and any other method is a single point on those. This sort of step hasn't been checked against measurements. Where 17 of our saddles' energies from the gas were set against experiments, mostly for small molecules on silicon and metals, r²SCAN+rVV10 was off by 0.38 eV on average (70% of their mean size), and too low in 16. On the same structures the error was 0.30 eV (55%) in rev-vdW-DF2, 0.28 eV (51%) in RPBE. RPBE has no dispersion term, so can put a state that dispersion binds, as it does a large adsorbed molecule, far too high. The methods' agreement is therefore also counted without it. A value “on a cluster” is a hybrid's on the slab, corrected to the named method on a cluster that is cut from it, and so isn't independent of that hybrid's."], "members": [{"member": "(001)-2×1", "note": "Its own record lists a doubt.", "r²SCAN+rVV10": 0.02, "CCSD(T) on a cluster": -0.04, "HSE06-D3(BJ)": -0.19, "rev-vdW-DF2": -0.08, "RPBE": 0.24, "ωB97M-V": 0.0}, {"member": "(110)", "r²SCAN+rVV10": 0.08, "CCSD(T) on a cluster": 0.03, "HSE06-D3(BJ)": -0.13, "rev-vdW-DF2": -0.01, "RPBE": 0.38, "ωB97M-V": 0.07}, {"member": "(111)", "r²SCAN+rVV10": 0.05, "CCSD(T) on a cluster": -0.01, "HSE06-D3(BJ)": -0.17, "rev-vdW-DF2": -0.05, "RPBE": 0.29, "ωB97M-V": 0.03}], "agreement": {"margin": 0.03, "all methods but CCSD(T) on a cluster and RPBE": {"on_each_member's_sign": {"agree": 0, "disagree": 2, "too_close_to_tell": 1}, "on_each_pair's_order": {"agree": 1, "disagree": 0, "too_close_to_tell": 2}}, "all methods": {"on_each_member's_sign": {"agree": 0, "disagree": 3}, "on_each_pair's_order": {"agree": 1, "disagree": 0, "too_close_to_tell": 2}}, "HSE06-D3(BJ) against r²SCAN+rVV10": {"on_each_member's_sign": {"agree": 0, "disagree": 2, "too_close_to_tell": 1}, "on_each_pair's_order": {"agree": 1, "disagree": 0, "too_close_to_tell": 2}, "mean_difference": -0.213, "mean_absolute_difference_as_percent_of_the_mean_size": 426.7, "mean_absolute_difference_in_changes_between_members_as_percent_of_their_mean_size": 16.7}, "rev-vdW-DF2 against r²SCAN+rVV10": {"on_each_member's_sign": {"agree": 0, "disagree": 1, "too_close_to_tell": 2}, "on_each_pair's_order": {"agree": 1, "disagree": 0, "too_close_to_tell": 2}, "mean_difference": -0.0967, "mean_absolute_difference_as_percent_of_the_mean_size": 193.3, "mean_absolute_difference_in_changes_between_members_as_percent_of_their_mean_size": 16.7}, "ωB97M-V against r²SCAN+rVV10": {"on_each_member's_sign": {"agree": 1, "disagree": 0, "too_close_to_tell": 2}, "on_each_pair's_order": {"agree": 1, "disagree": 0, "too_close_to_tell": 2}, "mean_difference": -0.0167, "mean_absolute_difference_as_percent_of_the_mean_size": 33.3, "mean_absolute_difference_in_changes_between_members_as_percent_of_their_mean_size": 16.7}, "CCSD(T) on a cluster against r²SCAN+rVV10": {"on_each_member's_sign": {"agree": 0, "disagree": 0, "too_close_to_tell": 3}, "on_each_pair's_order": {"agree": 1, "disagree": 0, "too_close_to_tell": 2}, "mean_difference": -0.0567, "mean_absolute_difference_as_percent_of_the_mean_size": 113.3, "mean_absolute_difference_in_changes_between_members_as_percent_of_their_mean_size": 16.7}, "RPBE against r²SCAN+rVV10": {"on_each_member's_sign": {"agree": 2, "disagree": 0, "too_close_to_tell": 1}, "on_each_pair's_order": {"agree": 1, "disagree": 0, "too_close_to_tell": 2}, "mean_difference": 0.253, "mean_absolute_difference_as_percent_of_the_mean_size": 506.7, "mean_absolute_difference_in_changes_between_members_as_percent_of_their_mean_size": 133.3}}}]}